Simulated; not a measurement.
{"formula": "Mn3O5F", "space_group": "P2/m", "property": "band gap", "method": {"name": "HSE06, without phonons or spin–orbit coupling", "program": "dft", "known_error": "In our tests HSE06 and r²SCAN disagreed on which magnets are half-metals, as on Co₂MnSi and Co₂FeSi, and we have no test of one spin's gap against measurement."}, "notes": ["HSE06 exaggerates a metal's splitting of the spins, and can make a half-metal of one that really has no such gap, or no moments.", "The calculation keeps the crystal's symmetry, so it could miss a gap that needs orbitals or charges to order, or atoms to pair.", "The remaining notes are on the crystal's structure and ground state.", "r²SCAN+U can choose the wrong magnetic order, or give one to a crystal that really has none."], "caution": "The crystal's structure or ground state is in some doubt; see the notes after the results.", "structure": {"cell": {"a": 4.465, "b": 2.96, "c": 13.408, "beta": 92.03}, "sites": [["Mn", "1a", 0, 0, 0], ["Mn", "1h", 0.5, 0.5, 0.5], ["Mn", "2m", 0.02, 0, 0.6601], ["Mn", "2n", 0.479, 0.5, 0.8402], ["O", "2m", 0.2975, 0, 0.7703], ["O", "2m", 0.3127, 0, 0.1007], ["O", "2m", 0.3043, 0, 0.4345], ["O", "2n", 0.1866, 0.5, 0.9353], ["O", "2n", 0.2016, 0.5, 0.6012], ["F", "2n", 0.206, 0.5, 0.2661]], "relaxed_in": "r²SCAN+U (U = 1.7 eV on Mn)", "starting_structure": "a calculated one from the Materials Project"}, "values": {"band_gap_eV": 0.0, "gap_of_one_spin_eV": 3.5, "sizes_of_the_largest_moments_within_atomic_spheres_μB": {"Mn": 3.16, "O": 0.1}}, "ground_state": {"method": "r²SCAN+U", "program": "dft", "energy_above_hull_meV_per_atom": 38, "band_gap_eV": 0.0, "magnetic_order": "ferromagnetic"}, "notes_on_the_results": {"notes": ["It is a half-metal in HSE06: the minority spin has a gap of 3.50 eV, with the Fermi level about 1.7 eV above the gap's lower edge.", "In r²SCAN+U it is a half-metal too.", "The remaining notes are on the crystal's structure and ground state.", "The crystal comes out as a metal with its U, which suits insulators: a U favours moments, and an order of charges or orbitals that would open a gap can be missed."]}, "run_times": {"this_property": ["HSE06 single point with band energies, 2 runs (18 atoms, 84 k-points, bands at 11 k-points, spin-polarised): 1.8 to 2.8 min each on 16 vCPUs (AMD EPYC).", "PBEsol+U single point, 6 runs (18 atoms, 18 k-points, spin-polarised): 8 to 16 s each on 4 vCPUs (AMD EPYC), summing to 70 s.", "PBEsol+U search for the lowest filling of the orbitals (18 atoms, 18 k-points, spin-polarised, light settings): 18 s on 4 vCPUs (AMD EPYC).", "Together these used 79 vCPU-minutes."]}}